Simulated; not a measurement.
{"formula": "Mg6NiPt5", "space_group": "Cmmm", "property": "optical response and colour of a metal", "method": {"name": "r²SCAN", "program": "dft", "known_error": "In our tests on 21 metals, its reflectance near 633 nm missed the measured one by 4 percentage points in the median, but by 19 to 28 in copper, TiN and AuAl₂, and in an earlier test by 38 in VN."}, "notes": ["The spectrum is that of independent particles, without local fields or spin–orbit coupling. The free electrons' damping isn't calculated, but taken as 0.1 eV. The transitions between bands are smeared by 0.1 eV, and their lifetimes, which would smooth peaks and dips, are left out.", "A reflectance is a flat surface's at normal incidence, and the colour is that of its mirror reflection in daylight. They and ε are means over polarisations. The film is free-standing and has that mean ε, and the sunlight is AM1.5G. The sphere is far smaller than the wavelength, and a value for a range is a mean over photon energy.", "The lowest plasmon is taken as the first energy at which ε₁ rises through zero with an ε₂ under 2, or under 5 if that zero is sharp. The strongest peak of energy loss can lie far higher. Over 8 eV ε₁ often grazes zero, so the plasmon can be many eV wide, and another zero could have counted. Its energy hasn't been tested against measurement."], "structure": {"cell": {"a": 4.192, "b": 12.586, "c": 6.912}, "sites": [["Mg", "4k", 0, 0, 0.2485], ["Mg", "8n", 0, 0.334, 0.2473], ["Ni", "2b", 0.5, 0, 0], ["Pt", "2c", 0.5, 0, 0.5], ["Pt", "4i", 0, 0.1629, 0], ["Pt", "4j", 0, 0.1673, 0.5]], "relaxed_in": "r²SCAN", "starting_structure": "a calculated one from the Alexandria database"}, "values": {"unscreened_plasma_energy_of_free_electrons_eV": 6.67, "least_unscreened_plasma_energy_over_polarisations_eV": 6.17, "polarisation_of_plasmon_and_onset": "along c", "lowest_plasmon_eV": 16.06, "interband_onset_eV": null, "reflectance_percent": {"450 nm": 60, "550 nm": 63, "633 nm": 65, "650 nm": 65}, "permittivity_at_633_nm": {"ε1": -9.8, "ε2": 17}, "interband_ε2": {"0.5 eV": 15, "0.75 eV": 20, "1 eV": 24, "1.25 eV": 24, "1.5 eV": 23, "2 eV": 16, "3 eV": 9.4, "5 eV": 4.9}, "plasmonic_quality_−ε1/ε2_at_633_nm": 0.57, "colour_CIELAB": {"L*": 83, "a*": 0, "b*": 2, "C*": 2}, "sunlight_absorbed_by_an_opaque_piece_percent": 31, "daylight_through_a_10_nm_film_percent": 26, "width_of_hyperbolic_range_eV": 0.0, "absorption_of_a_small_sphere_in_water_um2_per_um3": {"400 to 700 nm": 19, "700 to 1350 nm": 4.7}, "mean_interband_ε2_from_800_to_2500_nm": 22}, "ground_state": {"method": "r²SCAN", "program": "dft", "energy_above_hull_meV_per_atom": 18, "magnetic_order": "none"}, "notes_on_the_results": {"notes": ["The free electrons' plasma energy is 6.67 eV (6.2 along a, 6.2 along b and 7.5 along c). The plasmon is given for light polarised along c, where the crystal conducts best. That polarisation's ε₁ first rises through zero at 6.63 eV, but with an ε₂ of 3.0 that is too damped to count as a plasmon. With such a loss a zero counts only if its width is under a fifth of its energy, and this one's width is 6.13 eV. The lowest zero that is sharp, or has little loss, is the plasmon at 16.06 eV.", "Up to 8 eV, the mean ε₂ of the transitions between bands has a local peak of 24 at 1.2 eV. For light polarised along c, the ε₂ of the transitions between bands is already over 1 at 0.3 eV, the lowest energy that is looked at, so no onset is given. A clear window, in which it stays under 1 just above the plasmon, is looked for only where the plasmon lies under 5 eV.", "At 633 nm, by axis, ε is −7.0 + 18i along a, −7.2 + 17i along b and −15 + 16i along c. Depending on the polarisation, it reflects 61% along a, 61% along b and 72% along c, a contrast of 12 points by the unrounded values.", "The absorption of a small sphere of it in water has no strong, clear peak between 0.5 and 5 eV, but rises to 91 μm² per μm³ by 5 eV. The sphere's plasmon needs ε₁ near −3.5 and a small ε₂.", "From 6.63 eV to 7.54 eV, ε₁ is negative for one polarisation and positive for another. But to count as hyperbolic it has to be larger in size than ε₂ in both, and no such range is 0.05 eV wide. Within that stretch it comes nearest at 7.36 eV, where ε is −0.20 + 2.7i along a, −0.21 + 2.7i along b and 0.22 + 2.8i along c."]}, "run_times": {"this_property": ["r²SCAN single point with independent-particle optics (12 atoms, 384 k-points, 173 bands, k·p interpolation between the k-points): 3.9 min on 4 vCPUs (AMD EPYC)."]}}